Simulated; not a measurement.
{"series": "Responses to fields and strains: ZrO2 with n Ca on cation sites and n anion vacancies, in a cell of 32 formula units, as a (001) film at -2% strain", "what_changes": "the number n", "about": "These values are gathered from the members' own records, and the series may have further members that aren't given here. A pair of members is compared in the methods that have both. The methods disagree on it if two put it in opposite orders, each by more than any stated margin, and it's otherwise too close to tell if one is within that margin. Signs are counted likewise. A percentage is null where the mean size is within the margin. Agreement between methods doesn't show that they're right.", "quantities": [{"quantity": "the polar phase's static permittivity normal to the film", "methods_and_checks": ["DFT, for one domain at 0 K, from structures that the learned potential PET-MAD proposed. Each functional has its own relaxations. Against measurements, the static permittivity of stress-free cells in r²SCAN+rVV10 had errors of −31 to +145% (8 values) in HfO2 and its alloys and −11 to +27% (6 values) in ZrO2 and its alloys."], "members": [{"member": "n = 0 (Zr32O64)", "r²SCAN+rVV10": 25.7, "r²SCAN": 26.4, "PBEsol": 26.4, "LDA": 24.9}, {"member": "n = 1 (Zr31CaO63)", "r²SCAN+rVV10": 27.1, "r²SCAN": 27.5, "PBEsol": 27.9, "LDA": 27.4}, {"member": "n = 2 (Zr30Ca2O62)", "note": "No value in r²SCAN+rVV10. It relaxed to a structure nearer to the cubic phase."}], "agreement": {"margin": 0.3, "all methods": {"on_each_member's_sign": {"agree": 2, "disagree": 0}, "on_each_pair's_order": {"agree": 1, "disagree": 0}}, "r²SCAN against r²SCAN+rVV10": {"on_each_member's_sign": {"agree": 2, "disagree": 0}, "on_each_pair's_order": {"agree": 1, "disagree": 0}, "mean_difference": 0.55, "mean_absolute_difference_as_percent_of_the_mean_size": 2.1, "mean_absolute_difference_in_changes_between_members_as_percent_of_their_mean_size": 21.4}, "PBEsol against r²SCAN+rVV10": {"on_each_member's_sign": {"agree": 2, "disagree": 0}, "on_each_pair's_order": {"agree": 1, "disagree": 0}, "mean_difference": 0.75, "mean_absolute_difference_as_percent_of_the_mean_size": 2.8, "mean_absolute_difference_in_changes_between_members_as_percent_of_their_mean_size": 7.1}, "LDA against r²SCAN+rVV10": {"on_each_member's_sign": {"agree": 2, "disagree": 0}, "on_each_pair's_order": {"agree": 1, "disagree": 0}, "mean_difference": -0.25, "mean_absolute_difference_as_percent_of_the_mean_size": 2.1, "mean_absolute_difference_in_changes_between_members_as_percent_of_their_mean_size": 78.6}}}, {"quantity": "the polar phase's e33, in C/m²", "methods_and_checks": ["DFT, for one domain at 0 K, from structures that the learned potential PET-MAD proposed. Each functional has its own relaxations. Signs are for an axis along the polarisation, as counted from the fluorite structure. This quantity wasn't checked against measurements in HfO2 or ZrO2."], "members": [{"member": "n = 0 (Zr32O64)", "r²SCAN+rVV10": -0.98, "r²SCAN": -0.76, "PBEsol": -0.9, "LDA": -1.19}, {"member": "n = 1 (Zr31CaO63)", "r²SCAN+rVV10": -0.88, "r²SCAN": -0.62, "PBEsol": -0.77, "LDA": -1.09}, {"member": "n = 2 (Zr30Ca2O62)", "note": "No value in r²SCAN+rVV10. It relaxed to a structure nearer to the cubic phase."}], "agreement": {"margin": 0.015, "all methods": {"on_each_member's_sign": {"agree": 2, "disagree": 0}, "on_each_pair's_order": {"agree": 1, "disagree": 0}}, "r²SCAN against r²SCAN+rVV10": {"on_each_member's_sign": {"agree": 2, "disagree": 0}, "on_each_pair's_order": {"agree": 1, "disagree": 0}, "mean_difference": 0.24, "mean_absolute_difference_as_percent_of_the_mean_size": 25.8, "mean_absolute_difference_in_changes_between_members_as_percent_of_their_mean_size": 40.0}, "PBEsol against r²SCAN+rVV10": {"on_each_member's_sign": {"agree": 2, "disagree": 0}, "on_each_pair's_order": {"agree": 1, "disagree": 0}, "mean_difference": 0.095, "mean_absolute_difference_as_percent_of_the_mean_size": 10.2, "mean_absolute_difference_in_changes_between_members_as_percent_of_their_mean_size": 30.0}, "LDA against r²SCAN+rVV10": {"on_each_member's_sign": {"agree": 2, "disagree": 0}, "on_each_pair's_order": {"agree": 1, "disagree": 0}, "mean_difference": -0.21, "mean_absolute_difference_as_percent_of_the_mean_size": 22.6, "mean_absolute_difference_in_changes_between_members_as_percent_of_their_mean_size": 0.0}}}, {"quantity": "the polar phase's d33 with its plane clamped, in pm/V", "methods_and_checks": ["DFT, for one domain at 0 K, from structures that the learned potential PET-MAD proposed. Each functional has its own relaxations. Signs are for an axis along the polarisation, as counted from the fluorite structure. This quantity wasn't checked against measurements in HfO2 or ZrO2."], "members": [{"member": "n = 0 (Zr32O64)", "r²SCAN+rVV10": -2.43, "r²SCAN": -1.87, "PBEsol": -2.28, "LDA": -2.91}, {"member": "n = 1 (Zr31CaO63)", "r²SCAN+rVV10": -2.21, "r²SCAN": -1.54, "PBEsol": -1.98, "LDA": -2.67}, {"member": "n = 2 (Zr30Ca2O62)", "note": "No value in r²SCAN+rVV10. It relaxed to a structure nearer to the cubic phase."}], "agreement": {"margin": 0.05, "all methods": {"on_each_member's_sign": {"agree": 2, "disagree": 0}, "on_each_pair's_order": {"agree": 1, "disagree": 0}}, "r²SCAN against r²SCAN+rVV10": {"on_each_member's_sign": {"agree": 2, "disagree": 0}, "on_each_pair's_order": {"agree": 1, "disagree": 0}, "mean_difference": 0.615, "mean_absolute_difference_as_percent_of_the_mean_size": 26.5, "mean_absolute_difference_in_changes_between_members_as_percent_of_their_mean_size": 50.0}, "PBEsol against r²SCAN+rVV10": {"on_each_member's_sign": {"agree": 2, "disagree": 0}, "on_each_pair's_order": {"agree": 1, "disagree": 0}, "mean_difference": 0.19, "mean_absolute_difference_as_percent_of_the_mean_size": 8.2, "mean_absolute_difference_in_changes_between_members_as_percent_of_their_mean_size": 36.4}, "LDA against r²SCAN+rVV10": {"on_each_member's_sign": {"agree": 2, "disagree": 0}, "on_each_pair's_order": {"agree": 1, "disagree": 0}, "mean_difference": -0.47, "mean_absolute_difference_as_percent_of_the_mean_size": 20.3, "mean_absolute_difference_in_changes_between_members_as_percent_of_their_mean_size": 9.1}}}, {"quantity": "the tetragonal phase's static permittivity normal to the film, with its fourfold axis in the film's plane", "methods_and_checks": ["DFT, for one domain at 0 K, from structures that the learned potential PET-MAD proposed. Each functional has its own relaxations. Against measurements, the static permittivity of stress-free cells in r²SCAN+rVV10 had errors of −31 to +145% (8 values) in HfO2 and its alloys and −11 to +27% (6 values) in ZrO2 and its alloys."], "members": [{"member": "n = 0 (Zr32O64)", "r²SCAN+rVV10": 52.7, "r²SCAN": 59.8, "PBEsol": 56.1, "LDA": 45.2}, {"member": "n = 1 (Zr31CaO63)", "r²SCAN+rVV10": 49.5, "r²SCAN": 56.1, "PBEsol": 53.1, "LDA": 42.7}], "agreement": {"margin": 0.5, "all methods": {"on_each_member's_sign": {"agree": 2, "disagree": 0}, "on_each_pair's_order": {"agree": 1, "disagree": 0}}, "r²SCAN against r²SCAN+rVV10": {"on_each_member's_sign": {"agree": 2, "disagree": 0}, "on_each_pair's_order": {"agree": 1, "disagree": 0}, "mean_difference": 6.85, "mean_absolute_difference_as_percent_of_the_mean_size": 13.4, "mean_absolute_difference_in_changes_between_members_as_percent_of_their_mean_size": 15.6}, "PBEsol against r²SCAN+rVV10": {"on_each_member's_sign": {"agree": 2, "disagree": 0}, "on_each_pair's_order": {"agree": 1, "disagree": 0}, "mean_difference": 3.5, "mean_absolute_difference_as_percent_of_the_mean_size": 6.8, "mean_absolute_difference_in_changes_between_members_as_percent_of_their_mean_size": 6.3}, "LDA against r²SCAN+rVV10": {"on_each_member's_sign": {"agree": 2, "disagree": 0}, "on_each_pair's_order": {"agree": 1, "disagree": 0}, "mean_difference": -7.15, "mean_absolute_difference_as_percent_of_the_mean_size": 14.0, "mean_absolute_difference_in_changes_between_members_as_percent_of_their_mean_size": 21.9}}}, {"quantity": "the monoclinic phase's static permittivity normal to the film, with its long axis (when stress-free) along the film's normal and its twofold axis in the film's plane", "methods_and_checks": ["DFT, for one domain at 0 K, from structures that the learned potential PET-MAD proposed. Each functional has its own relaxations. Against measurements, the static permittivity of stress-free cells in r²SCAN+rVV10 had errors of −31 to +145% (8 values) in HfO2 and its alloys and −11 to +27% (6 values) in ZrO2 and its alloys."], "members": [{"member": "n = 0 (Zr32O64)", "r²SCAN+rVV10": 16.0, "r²SCAN": 16.2, "PBEsol": 16.4, "LDA": 15.6}, {"member": "n = 1 (Zr31CaO63)", "r²SCAN+rVV10": 16.0, "r²SCAN": 16.2, "PBEsol": 16.5, "LDA": 15.6}, {"member": "n = 2 (Zr30Ca2O62)", "note": "In r²SCAN+rVV10 the monoclinic cell lies 30% of the way from the pure phase to the tetragonal phase, so its permittivity can be far from an undistorted one's.", "r²SCAN+rVV10": 16.5, "r²SCAN": 16.5, "PBEsol": 16.9}], "agreement": {"margin": 0.2, "all methods": {"on_each_member's_sign": {"agree": 3, "disagree": 0}, "on_each_pair's_order": {"agree": 2, "disagree": 0, "too_close_to_tell": 1}}, "r²SCAN against r²SCAN+rVV10": {"on_each_member's_sign": {"agree": 3, "disagree": 0}, "on_each_pair's_order": {"agree": 2, "disagree": 0, "too_close_to_tell": 1}, "mean_difference": 0.133, "mean_absolute_difference_as_percent_of_the_mean_size": 0.8, "mean_absolute_difference_in_changes_between_members_as_percent_of_their_mean_size": 40.0}, "PBEsol against r²SCAN+rVV10": {"on_each_member's_sign": {"agree": 3, "disagree": 0}, "on_each_pair's_order": {"agree": 2, "disagree": 0, "too_close_to_tell": 1}, "mean_difference": 0.433, "mean_absolute_difference_as_percent_of_the_mean_size": 2.7, "mean_absolute_difference_in_changes_between_members_as_percent_of_their_mean_size": 20.0}, "LDA against r²SCAN+rVV10": {"on_each_member's_sign": {"agree": 2, "disagree": 0}, "on_each_pair's_order": {"agree": 0, "disagree": 0, "too_close_to_tell": 1}, "mean_difference": -0.4, "mean_absolute_difference_as_percent_of_the_mean_size": 2.5, "mean_absolute_difference_in_changes_between_members_as_percent_of_their_mean_size": null}}}]}